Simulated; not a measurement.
{"defect": "La in place of Ru", "place": "1.2 Å from the electrode's outer plane at interface 1", "stack": "amorphous SiO₂ between Ru(0001) electrodes with 1.1 more O per nm²", "series": ["The electrode's outermost Ru site at interface 1, in a stack of amorphous SiO₂ between Ru(0001) electrodes with 1.1 more O per nm², by what takes it", "La in place of Ru, in a stack of amorphous SiO₂ between Ru(0001) electrodes with 1.1 more O per nm², by its depth"], "model": "The clean cell has 185 atoms and an area of 95 Å², with sides of 9.8 and 9.8 Å. It repeats the electrode and the oxide with no vacuum, so it's a shorted capacitor with two interfaces, whose outer planes of metal are 21.1 Å apart. The electrode is 5 atomic planes of hcp Ru(0001). It has r²SCAN's lattice. The oxide has 1 O atom beyond its formula for each interface. The learned potential PET-MAD melted the oxide and cooled it over 19 ps to its bulk's density, with springs that kept the electrode whole, the silica fully bonded and the layers from mixing. r²SCAN took the lowest of 2 such stacks, tried 14 local disturbances on it (none of the last round lowered it by over 0.06 eV), and relaxed its atoms and period. A later switch of two bonds lowered it by 0.7 eV, and is included. It is one model, and a real interface has many structures. A barrier comes from a straight line through the oxide's inner potentials, extended towards the metal, though in a glass they can bend. ", "method": "Plane-wave PAW DFT, with waves that fade out about a cutoff of 510 eV and end at 561, a shifted 2×2×1 k-mesh and 0.2 eV of Gaussian smearing, extrapolated to none. The meta-GGA r²SCAN relaxed all the atoms. The screened hybrid HSE06, the meta-GGA LAK and the GGA PBEsol are single points on its structures. Each functional's last run had a search for lower electronic states, and a free spin unless a note says otherwise. A hybrid gives the oxide the widest gap of these, and is the least suited to the metal. The learned potential PET-MAD relaxed 11 starts at this site. r²SCAN relaxed 2 of the resulting forms. Before r²SCAN's lowest form was chosen, another learned potential relaxed 64 distortions of the best so far, and r²SCAN relaxed 2 of the new forms that it gave. The lattice is the clean stack's. Every formation energy includes r²SCAN's step to a 4×4×1 mesh, which is +0.01 eV. The oxide's band edges are its bulk's in the same functional, lined up by the potential at its inner atoms. A glass's lie in the tails of its bands. The cell is neutral, so any charge on the defect comes from the electrodes, whose Fermi level sets it. Every value is for this cell's 10.5 × 10¹³ defects per cm², with no correction to a lone defect. Inside the oxide that density favours smaller charges, lowers a positive defect's levels and raises a negative one's. No value has vibrations or temperature.", "known_errors": "Against 10 measured barriers for electrons, in stacks with stoichiometric interfaces, HSE06 was 1.34 eV off on average (42% of their size), mostly too low. That failed our check, as it did no better between like cases than predicting no change. Against 8 measured barriers for electrons, in stacks with oxidised interfaces, HSE06 was 0.80 eV off on average (25% of their size), mostly too low. That failed our check, as it did no better between like cases than predicting no change. A defect's shift of the barrier had the measured sign in 9 of 9 cases in HSE06, as a median over sites, though 7 of those medians were under 0.1 eV. No formation energy or size of a shift was checked. Where this model's barriers differ from a real gate's, a defect inside the oxide can take another charge there, and its energy differs by about its charge times that. In r²SCAN, doubling the cell's area (at one k-point) lowered the formation energies of charged defects inside the oxide by 0.07 to 0.21 eV in HfO₂ (four cases, averaging 3.5% of their mean size) and by 0.4 to 0.5 eV in SiO₂ (three, 23%). It moved two in amorphous Al₂O₃ by −0.1 and +0.7 eV, the second of which had rebuilt the small cell's glass, and two at an interface by up to 0.06 eV. A harder search, from other random starts, agreed within 0.02 eV in 22 of 23 sampled cases, and lowered one O vacancy in a glass by 1.4 eV (23%). Both used only PET-MAD. Further starts from another learned potential lowered 5 of 50 cases by over 0.1 eV, by a median of 0.4 eV (19%) and up to 4.8, and the method says whether this case had those. No search annealed, so a lower form can still be missed, above all in a glass.", "notes": ["The barrier's shift is this form's, and not the defect's in general. In r²SCAN another form is 0.05 eV higher, and at this cell's density shifts it by +0.17 eV instead of −0.69.", "With a free spin HSE06 makes a false magnet of this electrode (0.32 μB on its average atom), so its values here have no spin."], "conventions": "A formation energy exchanges atoms with double hcp La and hcp Ru. A solid element has its r²SCAN structure and no spin, and a hybrid's energy for a metal is a doubtful zero. Edges and peaks count from the Fermi level, and the near atoms' places from the defect, with z rising through the oxide from interface 1 to 2. The barrier runs from the Fermi level to the oxide's conduction edge. The bands' shift fades towards a far electrode because the two are shorted. The barrier's shift follows that of the bands back to the nearer interface, and a positive one raises the electrode's effective work function. A peak is one in the density of Kohn–Sham states on the oxide's atoms near the defect, between −5 and +2.8 eV, and isn't a charge transition level. An orbital of both spins that lay wholly on those atoms would count as two states.", "the_site_in_the_clean_stack_in_r²SCAN": [{"atom": "Ru74", "bonds_angstrom": ["O 2.23", "Ru 2.56", "Ru 2.58", "Ru 2.62", "Ru 2.65", "Ru 2.67", "Ru 2.72", "Ru 2.73", "Ru 2.76", "Ru 2.79"], "bader_charge": 0.14}], "electron_barrier_of_the_clean_interface_eV": {"HSE06": 3.34, "LAK": 2.76, "r²SCAN": 3.07, "PBEsol": 2.79}, "agreement_of_the_functionals": {"formation_energy": "the same sign in all, with a spread of 0.73 eV, or 28% of its mean size", "shift_of_the_barrier": "the same sign in all, with a spread of 0.04 eV, or 6% of its mean size"}, "relaxed_structure": {"r²SCAN": {"bonds_angstrom": {"La186": {"O165": 2.5, "O181": 2.64, "Ru63": 2.95, "Ru62": 2.99, "O184": 3.01, "Ru75": 3.04, "Ru73": 3.14}}, "largest_move_of_a_host_atom_angstrom": {"within 5 Å": 0.63, "beyond": 0.42}, "near_atoms_angstrom": {"La186": [0.0, 0.0, 0.0], "O165": [2.22, 0.87, 0.76], "O181": [1.85, -1.7, 0.83], "Si127": [2.37, -0.45, 1.7], "Ru63": [-2.59, -0.66, -1.23], "Ru62": [-1.8, 2.05, -1.22], "O184": [1.12, -0.27, 2.78], "Ru75": [-0.64, -2.7, -1.24], "Ru71": [2.08, -1.99, -1.2], "Ru73": [0.95, 2.72, -1.24], "Ru70": [2.82, 0.73, -1.23], "Ru46": [-0.95, -1.06, -3.26], "Ru60": [-0.21, 1.5, -3.26], "O113": [-0.33, 1.86, 3.08], "Si104": [-0.08, 0.34, 3.64], "Ru57": [1.65, -0.42, -3.25], "O172": [-1.43, -0.55, 3.48]}}}, "other_minima_without_the_electronic_search": {"r²SCAN": [{"eV_higher": 0.05, "bonded_to": "four Ru and three O"}, {"eV_higher": 0.53, "bonded_to": "five Ru and two O"}]}, "electrons": {"HSE06": {"oxide_edges_nearest_the_defect_in_the_clean_stack_eV": {"valence": -4.13, "conduction": 3.34}, "those_edges_as_the_layer_of_defects_shifts_them_eV": {"valence": -4.66, "conduction": 2.81}, "peaks_that_it_adds_in_that_gap": [{"eV": -4.33, "state": "filled", "states_on_the_near_atoms": 1.1, "mostly_on": ["O165", "O181", "La186"]}, {"eV": -1.28, "state": "filled", "states_on_the_near_atoms": 0.4, "mostly_on": ["La186", "O181"]}], "bader_charges": {"La186": 1.67, "O165": -1.47, "O181": -1.47, "Ru63": -0.26, "Ru62": -0.26, "O184": -1.67, "Ru75": -0.2}, "their_changes_from_the_clean_stack": {"O165": -0.08, "O181": -0.06, "Ru63": -0.21, "Ru62": -0.22, "O184": 0.0, "Ru75": -0.2}, "shift_of_the_oxide's_bands_eV_by_distance_from_that_interface": {"5 Å": -0.54, "8 Å": -0.49, "11 Å": -0.39, "14 Å": -0.26, "17 Å": -0.17}}, "LAK": {"oxide_edges_nearest_the_defect_in_the_clean_stack_eV": {"valence": -3.46, "conduction": 2.76}, "those_edges_as_the_layer_of_defects_shifts_them_eV": {"valence": -3.99, "conduction": 2.23}, "peaks_that_it_adds_in_that_gap": [{"eV": -3.79, "state": "filled", "states_on_the_near_atoms": 1.3, "mostly_on": ["O165", "O181", "La186"]}, {"eV": -1.1, "state": "filled", "states_on_the_near_atoms": 0.5, "mostly_on": ["La186", "O181", "O165"]}], "bader_charges": {"La186": 1.64, "O165": -1.49, "O181": -1.49, "Ru63": -0.25, "Ru62": -0.26, "O184": -1.7, "Ru75": -0.2}, "their_changes_from_the_clean_stack": {"O165": -0.07, "O181": -0.06, "Ru63": -0.2, "Ru62": -0.2, "O184": 0.0, "Ru75": -0.19}, "spin_on_the_near_atoms_muB": 0.0, "shift_of_the_oxide's_bands_eV_by_distance_from_that_interface": {"5 Å": -0.54, "8 Å": -0.49, "11 Å": -0.38, "14 Å": -0.26, "17 Å": -0.16}}, "r²SCAN": {"oxide_edges_nearest_the_defect_in_the_clean_stack_eV": {"valence": -3.29, "conduction": 3.07}, "those_edges_as_the_layer_of_defects_shifts_them_eV": {"valence": -3.83, "conduction": 2.53}, "peaks_that_it_adds_in_that_gap": [{"eV": -1.1, "state": "filled", "states_on_the_near_atoms": 0.5, "mostly_on": ["La186", "O181", "O165"]}], "bader_charges": {"La186": 1.61, "O165": -1.46, "O181": -1.46, "Ru63": -0.25, "Ru62": -0.25, "O184": -1.68, "Ru75": -0.2}, "their_changes_from_the_clean_stack": {"O165": -0.07, "O181": -0.06, "Ru63": -0.2, "Ru62": -0.2, "O184": 0.0, "Ru75": -0.19}, "spin_on_the_near_atoms_muB": 0.0, "shift_of_the_oxide's_bands_eV_by_distance_from_that_interface": {"5 Å": -0.54, "8 Å": -0.49, "11 Å": -0.38, "14 Å": -0.26, "17 Å": -0.16}}, "PBEsol": {"oxide_edges_nearest_the_defect_in_the_clean_stack_eV": {"valence": -2.84, "conduction": 2.79}, "those_edges_as_the_layer_of_defects_shifts_them_eV": {"valence": -3.35, "conduction": 2.28}, "peaks_that_it_adds_in_that_gap": [{"eV": -1.07, "state": "filled", "states_on_the_near_atoms": 0.5, "mostly_on": ["La186", "O181", "O165"]}], "bader_charges": {"La186": 1.52, "O165": -1.4, "O181": -1.4, "Ru63": -0.23, "Ru62": -0.23, "O184": -1.64, "Ru75": -0.18}, "their_changes_from_the_clean_stack": {"O165": -0.08, "O181": -0.07, "Ru63": -0.19, "Ru62": -0.19, "O184": 0.0, "Ru75": -0.18}, "spin_on_the_near_atoms_muB": 0.0, "shift_of_the_oxide's_bands_eV_by_distance_from_that_interface": {"5 Å": -0.51, "8 Å": -0.46, "11 Å": -0.36, "14 Å": -0.24, "17 Å": -0.15}}}, "run_times": ["search of the defect's forms with the learned potential PET-MAD (185 atoms): 181 s on 16 vCPUs (AMD EPYC).", "relaxation with r²SCAN, 6 runs (185 atoms): 163 to 481 s each on 16 vCPUs (AMD EPYC, AMD EPYC 9755, Intel Xeon, Intel Xeon 6975P-C).", "single point with r²SCAN, 3 runs (185 atoms): 195 to 1,448 s each on 16 vCPUs (AMD EPYC, Intel Xeon 6975P-C).", "relaxations with a learned potential, and not DFT (185 atoms): 10 s on one shared H100.", "single point with r²SCAN (185 atoms): 12 s on one H100.", "single point with HSE06 (185 atoms): 1,002 s on one H200.", "single point with HSE06 (185 atoms): 47 s on one H100.", "single point with HSE06 (185 atoms): 2,966 s on 32 vCPUs (AMD EPYC 9755).", "single point with LAK (185 atoms): 747 s on 16 vCPUs (AMD EPYC).", "single point with LAK (185 atoms): 82 s on one H100.", "single point with PBEsol (185 atoms): 274 s on 16 vCPUs (AMD EPYC).", "single point with PBEsol (185 atoms): 21 s on one H100."]}